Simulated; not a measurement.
{"formula": "CaNiFeO(PO4)2", "space_group": "Pnma", "property": "relaxed structure and formation energy", "method": {"name": "r²SCAN+U (U = 2.4 eV on Ni and 2.5 eV on Fe)", "program": "dft", "known_error": "On oxides and halides with a U in our tests, it missed measured formation enthalpies by 0.03 eV per atom and volumes by 1% on average. Its competing phases and elements may have used any of our builds. Put on one zero, their energies agreed within 0.13 meV per atom in nine of ten, but about one magnetic run in fifty ended in another state."}, "notes": ["A learned potential took the relaxation's first steps, and DFT finished it. No distortion of lower symmetry was looked for, except any that an order of spins or orbitals brings, so the crystal may be unstable against one.", "The hull is built from a list of measured and predicted phases of these elements, in the same method. Most of those were relaxed by a learned potential and then loosely by DFT, which in a few left the potential's cell as it was.", "The energies of the metals with a U, and of O₂, F₂ and Cl₂, each have a shift that is fitted to measured formation enthalpies.", "A label such as P1 counts that element's sites, in the structure's order.", "The formation energy is relative to fcc Ca, Ni's fitted energy, Fe's fitted energy, black P (measured enthalpies usually start from red P or else from white P, which lies higher) and O₂'s fitted energy.", "In our tests on oxides, the gap in r²SCAN with a U missed measured ones by 0.5 eV on average, and was about as often too wide as too narrow.", "r²SCAN+U can choose the wrong magnetic order, or give one to a crystal that really has none."], "caution": "Some of these results are doubtful; see the notes after them.", "structure": {"cell": {"a": 13.875, "b": 6.52, "c": 7.273}, "sites": [["Ca", "4c", 0.2141, 0.25, 0.1205], ["Ni", "4a", 0, 0, 0], ["Fe", "4c", 0.1172, 0.25, 0.6572], ["P", "4c", 0.3055, 0.25, 0.6078], ["P", "4c", 0.4356, 0.25, 0.1438], ["O", "4c", 0.0026, 0.25, 0.5211], ["O", "4c", 0.0575, 0.25, 0.8687], ["O", "4c", 0.2221, 0.25, 0.4622], ["O", "4c", 0.2445, 0.25, 0.7878], ["O", "4c", 0.496, 0.25, 0.3218], ["O", "8d", 0.1343, 0.5563, 0.0953], ["O", "8d", 0.1331, 0.5643, 0.6409]], "relaxed_in": "r²SCAN+U (U = 2.4 eV on Ni and 2.5 eV on Fe)", "before_relaxation": {"source": "a calculated one from the Materials Project", "space_group": "Pnma", "cell": {"a": 14.278, "b": 6.455, "c": 7.44}, "sites": [["Ca", "4c", 0.2197, 0.25, 0.1171], ["Ni", "4a", 0, 0, 0], ["Fe", "4c", 0.1193, 0.25, 0.6513], ["P", "4c", 0.309, 0.25, 0.6119], ["P", "4c", 0.4362, 0.25, 0.146], ["O", "4c", 0.0107, 0.25, 0.499], ["O", "4c", 0.0541, 0.25, 0.8712], ["O", "4c", 0.2318, 0.25, 0.4614], ["O", "4c", 0.2474, 0.25, 0.7865], ["O", "4c", 0.4848, 0.25, 0.3331], ["O", "8d", 0.131, 0.5521, 0.1051], ["O", "8d", 0.1318, 0.5614, 0.6342]]}}, "values": {"formation_energy_eV_per_atom": -2.319, "energy_above_hull_meV_per_atom": 45, "band_gap_eV": 0.71, "gap_is_direct": false, "least_direct_gap_eV": 0.76, "density_g_per_cm3": 3.64, "volume_Å3_per_atom": 11.75, "magnetic_order": "ferrimagnetic", "kind_of_order_is_decided_in_this_method": false, "net_moment_μB_per_formula_unit": 4.0, "dimensions_of_bonding": 3, "is_polar": false, "nearest_neighbours_Å": {"P–O": 1.52, "Fe–O": 1.75, "Ni–O": 2.02, "Ca–O": 2.29}, "neighbours": {"Ca": "7 O (6 at 2.29 to 2.49 and 1 at 2.84 Å) [1 more O at 3.06 Å]", "Ni": "6 O (2 at 2.02, 2 at 2.05 and 2 at 2.08 Å) [NiO₆ octahedron, angles 71 to 109°]", "Fe": "6 O at 1.75 to 2.06 Å [FeO₆ octahedron, uneven bonds, angles 73 to 104°]", "P1 and P2": "4 O at 1.52 to 1.57 Å", "O1": "1 P at 1.52 Å and 1 Fe at 1.87 Å (P–O–Fe 160°)", "O2": "1 Fe at 1.75 Å, 2 Ni at 2.05 Å and 1 Ca at 2.84 Å", "O3, O4 and O7": "1 P at 1.54 to 1.57 Å, 1 Fe at 2.01 to 2.06 Å (P–O–Fe 93 to 135°) and 1 Ca at 2.45 to 2.49 Å", "O5": "1 P at 1.54 Å and 2 Ni at 2.08 Å", "O6": "1 P at 1.52 Å, 1 Ni at 2.02 Å (P–O–Ni 133°) and 1 Ca at 2.29 Å"}, "shortest_distances_of_other_pairs_Å": {"Ca–P": 3.08, "Ni–Ni": 3.26, "Ni–Fe": 3.39, "Ca–Ni": 3.5, "Ca–Fe": 3.63}, "lowest_mixture_of_other_formulas": [{"formula": "NiFeO(PO4)", "space_group": "Pnma", "share_of_atoms": 0.37, "formation_energy_eV_per_atom": -2.005, "structure_is_from": "the Materials Project"}, {"formula": "Ca9Fe(PO4)7", "space_group": "R3c", "share_of_atoms": 0.284, "formation_energy_eV_per_atom": -3.115, "structure_is_from": "the Materials Project"}, {"formula": "CaNi3(P2O7)2", "space_group": "P2_1/c", "share_of_atoms": 0.185, "formation_energy_eV_per_atom": -2.362, "structure_is_from": "the Materials Project"}, {"formula": "CaFe3O(PO4)3", "space_group": "P2_1/m", "share_of_atoms": 0.126, "formation_energy_eV_per_atom": -2.398, "structure_is_from": "the Materials Project"}, {"formula": "O2", "share_of_atoms": 0.036}], "energy_above_that_mixture_meV_per_atom": 45}, "notes_on_the_results": {"notes": ["Through its 7 O, Ca shares edges with 2 Ni, 1 Fe and 1 P, and corners with 3 Fe and 4 P. Through its 6 O, Ni shares edges with 2 Ca and 2 Ni, and corners with 2 Fe and 4 P. Through its 6 O, Fe shares edges with 1 Ca and 1 P, and corners with 3 Ca, 2 Ni and 3 P. Through its 4 O, P1 shares an edge with 1 Fe, and corners with 4 Ca and 2 Ni. Through its 4 O, P2 shares an edge with 1 Ca, and corners with 2 Ni and 3 Fe.", "No other structure of this formula was found to lie lower.", "The magnetic order is undecided, since the runs disagree on how the lowest states rank.", "In its magnetic order, a distortion shifts atoms by up to 0.03 Å, which is averaged out in the structure that is given. Before that averaging, half of Ni has 6 O (2 at 2.02, 2 at 2.03 and 2 at 2.07 Å) and half has 6 O (2 at 2.02, 2 at 2.07 and 2 at 2.09 Å).", "Occupations of the d shells' natural orbitals, out of 1 for each spin, with U = 2.5 eV on Fe and 2.4 eV on Ni: Ni, majority 1.00 × 3, 0.99, 0.95 and minority 1.00, 0.99, 0.98, 0.15, 0.13; Fe, majority 1.00, 0.99 × 3, 0.77 and minority 0.34, 0.23, 0.20, 0.14, 0.11.", "The electrons with a U may settle in several states, and this is the lowest that a search found in this cell.", "The band gap is indirect, from Γ to the zone-boundary point k = (0.5, 0, 0.5). Both edges of the gap belong to the majority spin. The least direct gap within one spin lies at the zone-boundary point k = (0.5, 0, 0.5). Here k is in the reciprocal axes of the conventional cell."]}, "run_times": {"relaxation_and_ground_state": ["The learned potential PET-OMat, first guess at the structure, which DFT may not use (56 atoms): 17 s on 4 vCPUs (AMD EPYC).", "r²SCAN+U single point, 3 runs (56 atoms, 18 k-points, spin-polarised): 49 to 69 s each on 4 vCPUs, summing to 2.9 min.", "r²SCAN+U single point (56 atoms, 64 k-points, spin-polarised): 66 s on 16 vCPUs (AMD EPYC).", "r²SCAN+U search for the lowest filling of the orbitals, 2 runs (56 atoms, 4 k-points, spin-polarised, light settings): 49 s to 6.1 min each on 4 vCPUs (Intel Xeon).", "r²SCAN+U relaxation (56 atoms, 64 k-points, spin-polarised, 11 steps): 3.5 min on 16 vCPUs (AMD EPYC).", "r²SCAN+U single point (56 atoms, 36 k-points, light settings): 43 s on 16 vCPUs (AMD EPYC).", "r²SCAN+U single point, 44 runs (spin-polarised): from 14 s (56 atoms, 8 k-points, light settings) to 6.0 min (56 atoms, 36 k-points, light settings) on 16 vCPUs, summing to 46 min.", "r²SCAN+U relaxation, 3 runs (56 atoms, 64 k-points, spin-polarised): from 3.0 min (10 steps) to 3.9 min (9 steps) on 16 vCPUs (AMD EPYC), summing to 11 min.", "r²SCAN+U single point with band energies, 2 runs (56 atoms, 64 k-points, spin-polarised): 90 s (bands at 51 k-points) and 2.3 min (bands at 72 k-points) on 16 vCPUs (AMD EPYC).", "Together these used 18 vCPU-hours."]}}